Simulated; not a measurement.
{"series": "Films of Nb3Be2 (space group P4/mbm) with diffuse faces", "what_changes": "the face and the current's direction", "about": "These values are gathered from the members' own records, and the series may have further members that aren't given here. A pair of members is compared in the methods that have both. The methods disagree on it if two put it in opposite orders, each by more than any stated margin, and it's otherwise too close to tell if one is within that margin. Signs are counted likewise. A percentage is null where the mean size is within the margin. Agreement between methods doesn't show that they're right.", "quantities": [{"quantity": "the resistivity at 10 nm and 295 K, in µΩ cm", "methods_and_checks": ["Plane-wave PAW DFT, on perfect crystals, each at its functional's own 0 K lattice. Each film or square line is a flawless single crystal at 295 K, with the bulk's bands, and with walls that are assumed to scatter every electron diffusely. Grain boundaries, liners, surface states and confinement are left out, so the narrowest widths only show that model's limit. It's solved in the relaxation-time approximation, in which each state takes the transport time of the nearest patch of the Fermi surface in the bulk's full Boltzmann solution for scattering by phonons. A mean is over 192 evenly spread orientations, as for long grains in series. This model passed its lab check on elemental metals' films. With diffuse faces the main method differed from 16 measured rises in resistivity of thin single-crystal films, of 6 elemental metals and nearly all from one laboratory, by 39% on average (12 too low), where our limit for passing is 50%, and gave about half of the one magnet's. It differed from 12 less certain values by a factor of 1.5 on average. An earlier study of this model missed a stricter limit on more films. Lines are unchecked. No compound has a firm check. The indices count a conventional cell whose a, b and c are 6.51, 6.51 and 3.36 Å."], "members": [{"member": "(001), with the current along [100]", "r²SCAN": 53.2, "PBEsol": 53.6, "RPBE": 54.3, "r²SCAN with spin–orbit coupling": 55.1}, {"member": "(001), with the current at right angles to [100]", "r²SCAN": 53.2, "PBEsol": 53.6, "RPBE": 54.3, "r²SCAN with spin–orbit coupling": 55.1}, {"member": "(100), with the current along [001]", "r²SCAN": 31.7, "PBEsol": 30.5, "RPBE": 32.4, "r²SCAN with spin–orbit coupling": 31.8}, {"member": "(100), with the current at right angles to [001]", "r²SCAN": 54.1, "PBEsol": 53.8, "RPBE": 55.2, "r²SCAN with spin–orbit coupling": 55.9}, {"member": "(110), with the current along [001]", "r²SCAN": 31.5, "PBEsol": 30.3, "RPBE": 32.2, "r²SCAN with spin–orbit coupling": 31.7}, {"member": "(110), with the current at right angles to [001]", "r²SCAN": 51.3, "PBEsol": 51.7, "RPBE": 52.5, "r²SCAN with spin–orbit coupling": 53.2}, {"member": "(101), with the current along [010]", "r²SCAN": 53.6, "PBEsol": 53.8, "RPBE": 54.7, "r²SCAN with spin–orbit coupling": 55.5}, {"member": "(101), with the current at right angles to [010]", "r²SCAN": 49.3, "PBEsol": 49.2, "RPBE": 50.4, "r²SCAN with spin–orbit coupling": 50.9}, {"member": "(111), with the current along [10-1]", "r²SCAN": 49.3, "PBEsol": 49.1, "RPBE": 50.3, "r²SCAN with spin–orbit coupling": 50.9}, {"member": "(111), with the current at right angles to [10-1]", "r²SCAN": 50.5, "PBEsol": 50.5, "RPBE": 51.6, "r²SCAN with spin–orbit coupling": 52.2}], "agreement": {"margin": 0.5, "all methods": {"on_each_member's_sign": {"agree": 10, "disagree": 0}, "on_each_pair's_order": {"agree": 37, "disagree": 0, "too_close_to_tell": 8}}, "PBEsol against r²SCAN": {"on_each_member's_sign": {"agree": 10, "disagree": 0}, "on_each_pair's_order": {"agree": 37, "disagree": 0, "too_close_to_tell": 8}, "mean_difference": -0.16, "mean_absolute_difference_as_percent_of_the_mean_size": 0.9, "mean_absolute_difference_in_changes_between_members_as_percent_of_their_mean_size": 7.8}, "RPBE against r²SCAN": {"on_each_member's_sign": {"agree": 10, "disagree": 0}, "on_each_pair's_order": {"agree": 39, "disagree": 0, "too_close_to_tell": 6}, "mean_difference": 1.02, "mean_absolute_difference_as_percent_of_the_mean_size": 2.1, "mean_absolute_difference_in_changes_between_members_as_percent_of_their_mean_size": 2.0}, "r²SCAN with spin–orbit coupling against r²SCAN": {"on_each_member's_sign": {"agree": 10, "disagree": 0}, "on_each_pair's_order": {"agree": 39, "disagree": 0, "too_close_to_tell": 6}, "mean_difference": 1.46, "mean_absolute_difference_as_percent_of_the_mean_size": 3.1, "mean_absolute_difference_in_changes_between_members_as_percent_of_their_mean_size": 7.9}}}]}